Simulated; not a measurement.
{"formula": "CrMoN2", "space_group": "P6_3/mmc", "property": "band gap", "method": {"name": "HSE06, without phonons or spin–orbit coupling", "program": "dft", "known_error": "In our tests HSE06 left no gap in two magnets that are measured to have one of about 1 eV or more."}, "notes": ["The calculation keeps the crystal's symmetry, so it could miss a gap that needs orbitals or charges to order, or atoms to pair.", "The remaining notes are on the crystal's structure and ground state.", "r²SCAN can give a metal moments that are too large, or that the real one lacks, and can choose the wrong order."], "caution": "The crystal's structure or ground state is in some doubt; see the notes after the results.", "values": {"band_gap_eV": 0.0}, "structure": {"cell": {"a": 2.864, "c": 10.723}, "sites": [["Cr", "2a", 0, 0, 0], ["Mo", "2b", 0, 0, 0.25], ["N", "4f", "1/3", "2/3", 0.1223]], "relaxed_in": "r²SCAN", "starting_structure": "a guess, made by putting other elements into another crystal's structure, and relaxing or resizing it with learned potentials"}, "ground_state": {"method": "r²SCAN", "program": "dft", "energy_above_hull_meV_per_atom": 66, "band_gap_eV": 0.0, "magnetic_order": "antiferromagnetic"}, "notes_on_the_results": {"notes": ["The remaining notes are on the crystal's structure and ground state.", "In its magnetic order, a distortion shifts atoms by up to 0.06 Å, which is averaged out in the structure that is given."]}, "run_times": {"this_property": ["HSE06 single point with band energies, 2 runs (32 atoms, 64 k-points, bands at 9 k-points, spin-polarised): 1.7 to 2.0 min each on 32 vCPUs (AMD EPYC).", "PBEsol+U single point, 4 runs (32 atoms, 8 k-points, spin-polarised): 8 to 21 s each on 4 vCPUs (AMD EPYC), summing to 55 s.", "PBEsol+U search for the lowest filling of the orbitals (32 atoms, 8 k-points, spin-polarised, light settings): 4.0 min on 4 vCPUs (AMD EPYC).", "Together these used 2.3 vCPU-hours."]}}